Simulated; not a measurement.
{"material": "amorphous Si₇₂Y₂₈ oxynitride with 60% N", "family": "silicate glasses and oxynitrides", "design": {"base": "Si", "second": "Y", "second_percent": 28, "third": null, "third_percent": 0, "fourth": null, "fourth_percent": 0, "nitrogen": 60}, "nominal_atomic_percent": {"N": 35.32, "O": 23.54, "Si": 29.62, "Y": 11.52}, "method": "The learned potential PET-MAD-S 1.6 cooled 6 melts of about 101 atoms (starting temperature 3700 to 4100 K) at 81 to 91 K/ps, with its pressure corrected to DFT's, to 45% of their starting temperature, and then to 300 K in a few ps. r²SCAN+rVV10 then relaxed each glass's atoms and volume at 0 K. Springs kept the hot anions from pairing. So fast a quench leaves more disorder than a real glass has, and the composition may really crystallise or unmix. VASP then calculated the cells in r²SCAN+rVV10 at one k-point, without spin. A cell counts as relaxed if no force is over 0.15 eV/Å. A learned potential proposes how the ions follow a strain or a field, and directions in which it slides are pinned. That can leave one cell's modulus a fifth too high. The moduli are Voigt's averages, an upper bound. Neighbours are counted within 1.32 times the cation's usual distance to its three nearest anions, and their means are over the cations. The mean bond length averages each kind of bond's median. The formation energy is from the elements' crystals and molecules, whose runs had their own cutoff and k-meshes, with no correction. The electrons' responses are plain r²SCAN's. The spectrum is of independent electrons on a finer mesh, with the empty bands raised by HSE06's shift. Tauc's line is fitted where α is 30,000 to 200,000 per cm, and no gap is given where it ends well below the cells' lowest transitions. The index is at 633 nm, from ε∞ in a finite field, with that spectrum's dispersion.", "check_against_measurements": {"summary": "Against measurements on dense films and bulk glasses of oxides and oxynitrides, this method's mean error, and its root-mean-square error in a change, were: density 1% low and 5% (45 cases); Young's modulus 18% low and 21% (29 cases); index 1% high and 3% (34 cases); dielectric constant κ 3% low and 37% (76 cases); Tauc gap 13% low and 23% (31 cases, and 1 with no value). Over amorphous materials of all sorts, they were 1% high and 2% for 50 bond lengths, and 1% high and 13% for 53 coordination numbers. No formation energy or thermal conductivity was compared.", "properties": {"density": {"bar": "met", "least_change_taken_as_resolved": "12%"}, "Young's modulus": {"bar": "missed, with an error in a change of 21% (23% among films), against a bar of 11% and 64% for predicting no change", "least_change_taken_as_resolved": "26%"}, "refractive index": {"bar": "missed, with an error in a change of 4.1% among films, against a bar of 3.5% and 19% for predicting no change", "least_change_taken_as_resolved": "7%"}, "dielectric constant κ": {"bar": "missed, with an error in a change of 37% (45% among films), against a bar of 15% and 90% for predicting no change", "least_change_taken_as_resolved": "57%"}, "Tauc gap": {"bar": "missed, with an error in a change of 23%, against a bar of 9% and 39% for predicting no change", "least_change_taken_as_resolved": "26%"}, "mean bond length": {"bar": "missed, with an error in a change of 2.7% among films, against a bar of 2% and 22% for predicting no change", "least_change_taken_as_resolved": "4%"}, "mean coordination number": {"bar": "missed, with an error in a change of 13% (15% among films), against a bar of 10% and 69% for predicting no change", "least_change_taken_as_resolved": "17%"}}}, "density_g_per_cm3": {"mean": 3.593, "standard_error": 0.026, "cells": 6}, "youngs_modulus_gpa": {"mean": 148.538, "standard_error": 4.94, "cells": 6}, "refractive_index": {"mean": 1.96, "standard_error": 0.011, "cells": 4}, "static_dielectric_constant": {"mean": 11.721, "standard_error": 0.869, "cells": 4}, "tauc_gap_ev": {"mean": 4.5, "standard_error": 0.059, "cells": 4}, "mean_coordination": {"mean": 4.606, "standard_error": 0.027, "cells": 6}, "mean_bond_length_angstrom": {"mean": 1.955, "standard_error": 0.003, "cells": 6}, "formation_energy_ev_per_atom": {"mean": -2.05, "standard_error": 0.009, "cells": 6}, "reuss_lower_bound_on_youngs_modulus_gpa": 141.823, "neighbours": {"N": {"Si": {"number": 2.346, "median_distance_angstrom": 1.72}, "Y": {"number": 1.107, "median_distance_angstrom": 2.413}}, "O": {"Si": {"number": 1.514, "median_distance_angstrom": 1.658}, "Y": {"number": 1.359, "median_distance_angstrom": 2.335}}, "Si": {"N": {"number": 2.804, "median_distance_angstrom": 1.72}, "O": {"number": 1.201, "median_distance_angstrom": 1.658}}, "Y": {"N": {"number": 3.386, "median_distance_angstrom": 2.413}, "O": {"number": 2.757, "median_distance_angstrom": 2.335}}}, "spectrum": {"note": "Near and below the gap it includes the defect states that so fast a quench leaves.", "photon_energy_ev": [3.5, 4.0, 4.5, 5.0, 5.5, 6.0, 6.5, 7.0, 7.5], "epsilon_2": [0.0, 0.003, 0.061, 0.236, 0.553, 1.213, 1.805, 2.372, 2.96]}, "notes_on_the_results": {"remarks": ["HSE06's highest filled and lowest empty levels at Γ, which may be a defect's, lie 3.84, 4.28, 4.24, 4.27 eV apart in the cells. It puts the six levels on each side of the gap 0.95 eV further apart, on average, than r²SCAN does.", "Tauc's line is fitted to the cells' mean r²SCAN spectrum of independent electrons, raised by that much, where α is 30,000 to 200,000 cm⁻¹. α first reaches 10,000 cm⁻¹ at 4.65 eV and 100,000 cm⁻¹ at 5.75 eV.", "The cells' own indices are 1.953, 1.959, 1.938, 1.988, and those cells' mean density is 3.598 g/cm³."]}, "run_times": ["melt and quench on the learned potential PET-MAD-S 1.6 (with VASP's single points, to correct its pressure), 6 runs (97 to 102 atoms): 3,203 to 11,152 s each on 4 vCPUs (AMD EPYC, Intel Xeon).", "r²SCAN+rVV10 relaxation in VASP, 6 runs (97 to 102 atoms): 232 to 563 s each on 16 vCPUs (AMD EPYC).", "r²SCAN response to a field in VASP, 4 runs (100 to 102 atoms): 969 to 1,523 s each on 16 vCPUs (AMD EPYC, Intel Xeon).", "r²SCAN+rVV10 force constants in VASP, 4 runs (100 to 102 atoms): 413 to 600 s each on 16 vCPUs (AMD EPYC, Intel Xeon).", "r²SCAN+rVV10 elastic constants in VASP, 6 runs (97 to 102 atoms): 620 to 1,232 s each on 16 vCPUs (AMD EPYC, Intel Xeon).", "HSE06 levels in VASP, 4 runs (100 to 102 atoms): 132 to 202 s each on 16 vCPUs (AMD EPYC, Intel Xeon).", "r²SCAN optical spectrum in VASP, 4 runs (100 to 102 atoms): 484 to 767 s each on 16 vCPUs (AMD EPYC, Intel Xeon)."]}